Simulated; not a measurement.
{"film": "amorphous Ga–Sn oxide (Ga:Sn = 1:1)", "defect": "one added H", "series": "Added H atoms in amorphous Ga–Sn oxide (Ga:Sn = 1:1), from site to site", "method": "Plane-wave PAW DFT in our DFT code, at the one k-point (¼, ¼, ¼) and at the film's own fixed lattice. r²SCAN found the structures, with the middle of a smooth cutoff at 330 eV in the searches and then at 540 eV. HSE06, DD-PBE0 and HISS are single points at those structures, at 510 eV. DD-PBE0 has 1/ε∞ = 0.279 of exact exchange, by the film's calculated ε∞, and HISS is a double range-separated hybrid. An even number of electrons was relaxed without spin, and then tested for a lower magnetic state in r²SCAN, but in the hybrids only at saddles with a narrow gap. \"HSE06, relaxed\" is no single point, but has each structure converged again in HSE06. At each charge DFT relaxed starting structures about the site, and for a full shell that stayed there a learned potential proposed more. The lowest form at the site was taken, which needn't be the lowest in the cell. Where hops were searched, it then settled, step by step, into any lower minimum that it reaches with its electrons kept, either over less than 0.2 eV or, if that minimum is no hop away, by a way no higher than its lowest hop. Values are for the settled form unless they say otherwise. H was searched throughout one sphere, of radius 3.5 Å about an O, so its forms lie at different places. At +1 it's a hydroxyl. At −1 it was searched as H⁻ on metal, and separately as a hydroxyl beside two electrons that metals trap within 4.2 Å of the H, and a level takes the lower of those in each method unless it says otherwise. That second search mostly began by drawing two metals together as the O between them made way, or by making room for a lone pair on any Sn, Sb or Ge. It had no learned potential, hops or settling, so how fast its form arises is unknown, and charge 0 wasn't started from it. A formation energy has the Fermi level at the conduction edge, counts O from ½O₂ and H from ½H₂ at rest, and has Kumagai and Oba's correction for a charge's images. A level (q/q′) is the Fermi level at which those charges tie. Levels are counted from the same method's conduction edge in the perfect cell, with its atoms at rest, so a negative one is in the gap and a positive one in the band. That edge is at Γ, from a 2×2×2 mesh. Electrons that spread over more than a quarter of the atoms are the band's, and give no value. Atoms' shares and charges, lengths and harmonic wavenumbers are r²SCAN's. A free energy adds the ideal gas and three modes for each atom that comes or goes, and no other change in the film's vibrations or edges. To see whether the glass itself had relaxed, each full shell's form was undone, with any missing O put back in the best of up to 25 holes. A form one hop away wasn't, and may include such a gain. It's the end of one of the lowest few hops, and others may end lower. A metal counts as bonded to O and to H within 2.35 and 2.2 Å for Ga and 2.6 and 2.35 Å for Sn. A bond to O is broken or made if it passes that by 0.15 Å on both sides. Coordinates are in Å from the O, the vacant site, the H or the middle of two H.", "film's_making": "The film is modelled by 6 cubic and periodic cells of 154 atoms, with no surface and no hydrogen of their own. They're fully oxidised (Ga at +3, Sn at +4), so no cation dopes them, and they have no carriers. A learned potential cooled each from a melt, at 30 K/ps from 1,900 to 700 K, at no pressure. Its cations began mixed at random, and cells so small can't show whether they would separate. r²SCAN relaxed the cells to zero pressure, though a cube keeps a shear stress, mostly of 1 to 2 GPa, and aged them: it put a vacancy (neutral, and +2) or a proton at each O, or a hydride beside each metal atom, relaxed, undid that and relaxed again, and kept forms that were over 0.04 eV lower with no O–O or metal–metal bond. A wider search can still find lower ones. A sputtered or ALD film isn't made so, and its structure may differ.", "known_errors": "A random sample of defects was repeated, across some tens of amorphous oxides of In or Sn with various other cations. At the same structures, 34 r²SCAN levels differed in VASP by 0.03 eV, and 70 formation energies by 0.05 (root mean squares; 2 and 4% of the gap). From each method's conduction edge, 136 levels lay on average 0.53 eV higher in r²SCAN than in the RPA with G₀W₀'s edge, and 0.38 higher in HSE06 (20 and 14% of G₀W₀'s gap). DD-PBE0's and HISS's differed from the RPA's by 2 and 4% of it (root mean squares), though their gaps are 19 and 23% wider. None of those was a one-electron level, or that of a hydroxyl's own search. At 16 sites in ten oxides with other cations than In, Ga and Zn, about 50% more starts were added to r²SCAN's search for a hydroxyl at −1. Fourteen kept their energy within 0.05 eV. One came out 0.09 eV higher, and one 0.74 lower, which lowers its level by about a third of r²SCAN's gap. The following tests are of the same methods in amorphous In–Ga–Zn oxides. At 34 sites r²SCAN's search was repeated with twice the effort and another seed. Of their 60 forms, 49 kept their energy within 0.05 eV. Seven came out lower, by up to 0.4 eV (about 30% of r²SCAN's gap), and four higher, by up to 0.75. Forms in five compositions were relaxed again in cells eight times as large, in r²SCAN at the lower cutoff and with no new search. Some bare vacancies then gave their electrons to the band, and fell by 0.4 to 1.5 eV (30% of r²SCAN's gap or more), so the small cell can hold forms that a film wouldn't. They were all three neutral ones whose filled level lay within 0.3 eV of the conduction edge, three of 13 from there to 0.7, and seven of nine at +1 within 0.6, but none of 13 deeper forms. With electrons kept at the defect, 39 levels moved by 0.05 eV (root mean square; 4% of that gap), and 81 formation energies by 0.06, but 20 others, in which more than five atoms move over 0.5 Å, by 0.18 (15%). Those tests were made before the hydroxyl was searched at −1. With about twice the starts its energy stayed within 0.05 eV at 17 of 24 sites, fell at six, by up to 0.3 eV (about 25% of r²SCAN's gap), and rose at one, by 0.4. A site then also starts from the whole cell's other minima, which lowered about one in eight, by a median of 0.3 eV and up to 1.2. Others may be missed by as much. In cells eight times as large, 20 forms with two electrons trapped beside one H were relaxed again too. Five of the nine whose filled level lay over r²SCAN's conduction edge or within 0.3 eV of it gave them to the band, but none of 11 deeper ones. With their electrons kept, their levels moved by 0.05 eV (root mean square; 3% of r²SCAN's gap). With the hydroxyl, 13 r²SCAN levels differed in VASP by 0.02 eV (2% of the gap), and 11 lay on average 0.57 eV over the RPA's, HSE06's 0.36 over, DD-PBE0's 0.04 under and HISS's 0.06 over (19, 12, 1 and 2% of G₀W₀'s gap). The correction for images puts its whole charge at the H, which by a model of two point charges lowers its level by about 0.02 eV.", "lab_check": "Nothing that this method gives for defects in this film has been checked against measurements. Against six measured amorphous oxides with Sn or Mg, HSE06's gaps were on average 31% too narrow, and HISS's and DD-PBE0's 12 and 15% off (root mean squares). What follows is of the same method in oxides of In, Ga and Zn alone. We found no measured thermodynamic level or formation energy of this defect in an amorphous film, so those and their trends with composition are unchecked. r²SCAN and HSE06 make H a shallow donor in crystalline ZnO, In₂O₃ and β-Ga₂O₃, as H or muonium is observed to be, while DD-PBE0 and HISS put its (+1/−1) level 0.3 eV under β-Ga₂O₃'s conduction edge. In dense amorphous InGaZnO₄ each method makes the lowest H⁺ stabler than the lowest H⁻ up to the conduction edge, in all eight cells, and in HSE06 no neutral atom was stable at any of 58 sites, as measured carriers and muons imply. A hydroxyl beside two trapped electrons, which was searched after that check, is stabler than the cell's lowest H⁺ at the edge in one of them in DD-PBE0 and HISS, and in none in r²SCAN or HSE06. With no bar set, H⁻'s filled level there (at the 50 or so sites where it stood out from the valence band) was on average 27% shallower in HSE06 than a measured state that grows with H but may be OH's, and 3 to 6% deeper in HISS and DD-PBE0. Five of hydrogen's harmonic wavenumbers in crystalline ZnO and In₂O₃ were 5.3% from measured ones in r²SCAN (root mean square, with the stretches' anharmonicity taken out), which just misses our bar of 5%. HSE06's gap of amorphous InGaZnO₄ is 21% under measured ones, and DD-PBE0's and HISS's are 8 to 9% over.", "cell": {"atoms": "Ga28 Sn28 O98", "side_Å": 12.39, "film's_density_g/cm³": 5.95}, "site": "cell 5, site 131, an O that was chosen at random, apart from its cell's others", "cell's_gap_eV": {"r²SCAN": 1.62, "HSE06": 2.68, "DD-PBE0": 3.68, "HISS": 3.7, "HSE06, relaxed": 2.76}, "calculated_static_permittivity_in_the_correction": 12.2, "charges": [{"charge": "+1", "starting_structures": "57, of which 13 went to another place or bonding", "hydrogen_is": "a hydroxyl", "hydrogen": [{"nearest_O_Å": 0.978, "next_O_Å": 1.7, "between_those_O_Å": 2.55, "nearest_O's_metals": "Ga at 1.92 Å (5 O), Ga at 1.93 Å (4 O)", "Bader_charge_e": 0.62}], "from_the_chosen_site_Å": 3.87, "film's_change": {"furthest_move": "Ga by 1.08 Å", "move_over_0.5_Å": "1 Ga, 2 O and 1 Sn", "bonds_broken": "3 Ga–O and 1 Sn–O", "bonds_made": "2 Ga–O and 1 Sn–O"}, "atoms_within_3.5_Å_xyz": "H 0.00 0.00 0.00; O 0.57 -0.74 -0.28; O -0.12 1.70 0.01; Ga 1.33 0.04 -1.85; Ga -0.20 -2.37 0.41; O -0.53 0.64 2.34; O -1.96 -1.88 0.04; Sn -1.86 1.81 0.95; O 2.34 1.41 -0.90; O 0.26 -2.01 2.15; Sn 1.31 -0.39 2.66; O -0.05 1.26 -2.73; O -2.95 0.65 -0.21; O -0.54 -1.72 -2.58; O 2.38 1.12 1.74; Sn 1.60 2.64 0.68; Sn -0.45 2.89 -1.68; O 2.99 -1.01 -1.35; O 2.76 -1.37 1.55", "H's_wavenumbers_cm⁻¹": [3473, 1113, 646], "formation_energy_eV": {"r²SCAN": -0.9, "HSE06": -0.74, "DD-PBE0": -0.34, "HISS": -0.45, "HSE06, relaxed": -0.67}, "of_which_the_images'_correction_in_r²SCAN_eV": 0.11}, {"charge": "0", "searched_without": "any start from the hydroxyl beside trapped electrons, which with one electron may be a form too, and the lowest", "starting_structures": "2, of which 2 gave electrons to the conduction band", "no_form": "r²SCAN found none here, and the hybrids weren't tried."}, {"charge": "−1", "searched_as": "H⁻ on metal", "starting_structures": "45, of which 6 went to another place or bonding and 15 gave electrons to the conduction band", "hydrogen_is": "H on metal", "hydrogen": [{"nearest_O_Å": 2.305, "its_metals": "Ga at 1.52 Å (3 O)", "Bader_charge_e": -0.39}], "from_the_chosen_site_Å": 2.85, "film's_change": {"furthest_move": "Ga by 1.06 Å", "move_over_0.5_Å": "1 Ga and 1 O", "bonds_broken": "1 Ga–O and 1 Sn–O", "bonds_made": "1 Sn–O"}, "atoms_within_3.5_Å_xyz": "H 0.00 0.00 0.00; Ga 0.56 0.19 -1.41; O -2.06 -1.02 -0.12; Ga -0.83 -1.88 1.20; O 0.78 -1.13 1.95; O 0.62 1.71 1.71; O -1.46 2.10 -0.21; O 2.17 -0.74 -1.18; Ga -2.44 0.73 0.52; Ga 1.86 0.33 1.80; O 1.07 1.97 -1.65; O -0.47 -0.26 -2.89; O -1.87 0.93 2.30; O 0.17 -3.11 0.19; O 2.77 1.36 0.51; Sn 1.20 2.92 0.18", "H's_wavenumbers_cm⁻¹": [2084, 814, 698], "highest_filled_Kohn–Sham_level_with_over_8%_on_H,_where_near_or_over_the_valence_edge_eV": {"r²SCAN": -1.38, "HSE06": -2.28, "DD-PBE0": -3.24, "HISS": -3.16, "HSE06, relaxed": -2.38}, "formation_energy_eV": {"r²SCAN": 1.13, "HSE06": 1.06, "DD-PBE0": 0.64, "HISS": 0.67, "HSE06, relaxed": 1.0}, "of_which_the_images'_correction_in_r²SCAN_eV": 0.1, "to_add_for_a_free_energy_eV": {"for its H, against 0.05 bar of H₂": {"100 °C": 0.34}}}, {"charge": "−1", "searched_as": "a hydroxyl beside two trapped electrons", "starting_structures": "121, of which 48 gave electrons to the conduction band, 7 trapped their charge elsewhere in the film and 21 went to another place or bonding", "hydrogen_is": "a hydroxyl", "hydrogen": [{"nearest_O_Å": 1.013, "next_O_Å": 1.53, "between_those_O_Å": 2.52, "nearest_O's_metals": "Ga at 1.87 Å (5 O), Ga at 1.92 Å (5 O)", "Bader_charge_e": 0.6}], "trapped_electrons": {"of_the_highest_filled_level": "Sn with 4 O has 37% (and gains 1.01 e)"}, "from_the_chosen_site_Å": 2.02, "film's_change": {"furthest_move": "O by 1.73 Å", "move_over_0.5_Å": "7 O and 2 Ga", "bonds_broken": "3 Ga–O and 4 Sn–O", "bonds_made": "4 Ga–O and 2 Sn–O"}, "atoms_within_3.5_Å_xyz": "H 0.00 0.00 0.00; O -0.97 0.25 0.14; O 1.45 -0.08 -0.48; Ga -0.77 1.68 -1.04; Ga 1.09 -1.88 -0.68; Ga -1.76 -1.30 0.95; O -0.16 -2.38 0.60; Sn 2.14 0.94 1.11; O -0.15 0.78 -2.54; O 0.74 2.58 -0.35; O 1.33 -0.32 2.46; O -1.27 -0.87 2.76; O 0.28 -2.13 -2.33; O -2.30 -2.06 -0.87; O 0.76 2.11 2.34; O -1.64 2.81 0.50", "H's_wavenumbers_cm⁻¹": [2774, 1357, 1010], "trapped_electrons'_Kohn–Sham_level_eV": {"r²SCAN": -0.46, "HSE06": -1.04, "DD-PBE0": -1.9, "HISS": -1.54, "HSE06, relaxed": -1.21}, "formation_energy_eV": {"r²SCAN": 0.5, "HSE06": 0.23, "DD-PBE0": -0.17, "HISS": -0.09, "HSE06, relaxed": 0.15}, "of_which_the_images'_correction_in_r²SCAN_eV": 0.07, "relaxed_at_+1,_in_r²SCAN_at_the_lower_cutoff": {"over_the_form_given_at_+1_eV": 1.0, "film's_furthest_atom_from_its_first_place_Å": 1.28}}], "level_(+1/−1)_from_the_conduction_edge_eV": {"r²SCAN": 0.7, "HSE06": 0.49, "DD-PBE0": 0.09, "HISS": 0.18, "HSE06, relaxed": 0.41}, "that_level_with_each_form_at_−1_eV": {"searched as H⁻ on metal": {"r²SCAN": 1.01, "HSE06": 0.9, "DD-PBE0": 0.49, "HISS": 0.56, "HSE06, relaxed": 0.83}, "searched as a hydroxyl beside two trapped electrons": {"r²SCAN": 0.7, "HSE06": 0.49, "DD-PBE0": 0.09, "HISS": 0.18, "HSE06, relaxed": 0.41}}, "stable_charge_at_the_conduction_edge,_before_any_hop": {"r²SCAN": "+1", "HSE06": "+1", "DD-PBE0": "+1", "HISS": "+1", "HSE06, relaxed": "+1"}, "those_methods_agree_on_it": true, "notes": ["At charge +1, it settled outside the places or the bonding that were searched, and the values are for where it went.", "At charge +1, the film doesn't go back once the defect is undone, but in r²SCAN stays 0.21 eV over where it began.", "In the second form at −1, the film doesn't go back once the defect is undone, but in r²SCAN stays 0.48 eV over where it began."], "note_on_the_runs": "A run of rough relaxations has up to four, with the time of all and the steps of the longest.", "run_times": ["rough r²SCAN relaxations of a search, in our DFT code, 66 runs (154 to 155 atoms): 56 to 1,529 s each on 4 vCPUs (AMD EPYC, Intel Xeon).", "relaxations with a learned potential, and not DFT, 2 runs (155 atoms): 5 to 6 s each on one shared H100.", "r²SCAN relaxation and single point, in our DFT code, 6 runs (154 to 155 atoms): 121 to 652 s each on 8 vCPUs (AMD EPYC, Intel Xeon).", "single points in HSE06, DD-PBE0, HISS, with the search for lower states, in our DFT code, 3 runs (154 to 155 atoms): 612 to 1,121 s each on 16 vCPUs (AMD EPYC, Intel Xeon).", "HSE06 relaxation and single point, in our DFT code, 3 runs (154 to 155 atoms): 337 to 751 s each on 16 vCPUs (AMD EPYC, Intel Xeon).", "r²SCAN force constants by finite differences, in our DFT code, 3 runs (155 atoms): 184 to 340 s each on 8 vCPUs (AMD EPYC).", "the molecule H₂ in each method, in our DFT code (2 atoms): 52 s on one H200.", "single points in HSE06, DD-PBE0, HISS, with the search for lower states, in our DFT code (155 atoms): 41 s on one H100.", "HSE06 relaxation and single point, in our DFT code (155 atoms): 32 s on one H100.", "single points in r²SCAN, HSE06, DD-PBE0, HISS, with the search for lower states, in our DFT code (154 atoms): 3,474 s on 32 vCPUs (Intel Xeon).", "single points in HSE06, with the search for lower states, in our DFT code (154 atoms): 32 s on one H100."]}